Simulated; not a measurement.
{"title": "Diffusion of Ge through Ti₂AlC, by Al vacancies", "series": ["Ge in conducting carbides, on a metal's site", "Guests in Ti₂AlC, on the Al site"], "method": "Plane-wave PAW DFT in our DFT code, in a neutral periodic cell of the ideal crystal, of fixed size, at 0 K, with no zero-point energy or spin–orbit coupling. The learned potential PET-OMat-S 1.0 proposed starting structures, and gives none of the values. r²SCAN relaxed them with quicker settings: a 2×2×2 k-mesh, a smearing of 0.2 eV, coarser grids, larger cores for a host's late metals, and plane waves that fade out around 390 eV. r²SCAN's energies are single points at those structures, on a 6×6×5 mesh (interpolated from a coarser one) with that cutoff at 390 eV and a search for lower electronic and magnetic states, and are extrapolated from a smearing of 0.1 eV to none. PBEsol, RPBE and optB86b-vdW gave single points on the coarse mesh, with spin only where r²SCAN has moments and with those structures stretched to each one's own lattice, and take r²SCAN's correction for the mesh.", "search": "The potential found 9 forms and tried 37 paths between them. r²SCAN then made 5 relaxations, screened the saddles that could matter by single points, and made 4 climbing-image elastic bands, from bent starts. No saddle's vibrations were calculated. The search allows one vacancy, within 6.1 Å of the guest, and at most one host atom on a wrong site, so it leaves out clusters of vacancies. This is diffusion through the perfect lattice, while in a real film grain boundaries are often much faster.", "definitions": "The migration barrier is the highest saddle of the lowest path found on which the guest can travel without end, over the defect's lowest form. The pair has to travel as a whole, so the vacancy must also get round the guest, or leave it and come back. A binding energy is positive where the two attract. The activation energies are the highest saddle over the lone guest on its site, with and without the cost of making the vacancy, and hold at low temperature while few guests are paired. But where a vacancy costs less than the binding energy, most guests on these sites are paired in equilibrium, so the one with equilibrium vacancies counts from the pair, and equals the migration barrier. Clusters aren't allowed for. A guest that prefers another sort of site has to pay that difference too. A removed host atom joins its own pure element (hexagonal close-packed Ti; face-centred cubic Al; diamond), so energies for different sites aren't for one equilibrium. A relaxation volume is by how much the defect would swell the crystal at a fixed shape (which the bulk modulus also assumes), and directions are on the conventional cell's three axes.", "known_errors": "Against measurements, the main method's activation energies with equilibrium vacancies, taken at a pure element's chemical potential or midway between the two and not at these records' narrower limits, were 51% off on average (2.25 eV, and at worst 101% too high, for Mo in MoSi₂) for 10 cases in TiC, ZrC, NbC, NiAl, MoSi₂, TiSi₂, CoSi₂ and TiN, and 9 were too high. That misses our mark for the values. The other functionals erred alike. The cell's size and the search's limits explain a part. The rest, which wasn't tested, is probably that real samples are off stoichiometry, and diffuse by clusters of defects or along boundaries. So diffusion in a real film may be many decades faster. The barrier wasn't checked apart from the other terms. In tests, a final mesh 1.6 times as dense moved 9 barriers by 0.01 eV on average (0.4% of their size, and 0.03 eV at most), and 21 vacancies' formation energies by 0.03 eV on average (1.4% of their size, and 0.13 eV at most). Cells of twice the size moved 14 barriers by 0.09 eV on average (3.0% of their size, and 0.39 eV at most), and 12 vacancies' formation energies by 0.07 eV on average (2.3% of their size, and 0.29 eV at most). VASP in our DFT code's place moved 7 barriers by 0.01 eV on average (0.3% of their size, and 0.02 eV at most), and 4 vacancies' formation energies by 0.01 eV on average (0.3% of their size, and 0.02 eV at most). The search can miss a lower path or form. Of 53 routes that a test searched again, twice as hard and with other potentials, 4 ended with a saddle or a resting form over 0.1 eV lower, and 2 with one that much higher, by up to 23% of the barrier. Binding energies are less sure in proportion. The denser mesh moved 7 of them by 0.03 eV on average (9% of their size, and 0.06 eV at most), and the larger cells moved 10 by 0.04 eV (10%, and 0.14 eV at most).", "host": {"name": "Ti₂AlC", "structure": "layered MAX phase", "space_group": "P6_3/mmc (194)", "r²SCAN lattice constants, Å": [3.055, 3.055, 13.717], "r²SCAN bulk modulus, GPa": 147, "supercell": "128 sites, at least 12.22 Å from their images", "formation energy, eV per atom": {"r²SCAN": -0.83, "PBEsol": -0.77, "RPBE": -0.74, "optB86b-vdW": -0.77}, "r²SCAN mean Bader charges, e": {"Ti": 1.45, "Al": -0.82, "C": -2.07}}, "values": {"migration barrier, eV": {"r²SCAN": 0.93, "PBEsol": 0.91, "RPBE": 0.86, "optB86b-vdW": 0.85}, "vacancy's formation energy, eV": {"against pure Al": {"r²SCAN": 3.05, "PBEsol": 3.01, "RPBE": 2.76, "optB86b-vdW": 3.0}}, "activation energy with equilibrium vacancies, eV": {"against pure Al": {"r²SCAN": 3.81, "PBEsol": 3.8, "RPBE": 3.49, "optB86b-vdW": 3.72}}, "binding energy of the lowest pair, eV": {"r²SCAN": 0.17, "PBEsol": 0.13, "RPBE": 0.13, "optB86b-vdW": 0.13}, "activation energy at a fixed concentration of vacancies, eV": {"r²SCAN": 0.76, "PBEsol": 0.78, "RPBE": 0.73, "optB86b-vdW": 0.72}, "r²SCAN binding energy of a pair 5.29 Å apart, partly with the quicker settings, eV": 0.0, "the path's highest hop that moves the guest": {"in which": "the guest moves 3.01 Å", "its top over the lowest pair, eV": {"r²SCAN": 0.66, "PBEsol": 0.72, "RPBE": 0.66, "optB86b-vdW": 0.68}}, "directions": "That barrier is for travel within the (0 0 1) plane or any equivalent. No way in all three dimensions was established. A vacancy that goes further than 6.1 Å from the guest wasn't tried, and might open more directions at that barrier.", "agreement": "r²SCAN, PBEsol, RPBE and optB86b-vdW put the migration barrier from 0.85 to 0.93 eV, a spread of 9% of r²SCAN's value."}, "rates": {"about": "Each is log₁₀ of a rate in s⁻¹, as ν exp(−E/kT) with that functional's energy. ν is 4.1 THz, the frequency in a sine-shaped well of the limiting hop's r²SCAN height, length and mass. That leaves out the entropy and the number of equivalent hops, which can add two or more decades, and an error of 0.1 eV is 0.75 decades at 400 °C.", "one pair's passages over the highest saddle": {"100 °C": {"r²SCAN": 0.0, "PBEsol": 0.4, "RPBE": 1.1, "optB86b-vdW": 1.1}, "400 °C": {"r²SCAN": 5.6, "PBEsol": 5.8, "RPBE": 6.2, "optB86b-vdW": 6.3}, "800 °C": {"r²SCAN": 8.2, "PBEsol": 8.4, "RPBE": 8.6, "optB86b-vdW": 8.6}}}, "the lowest form, in r²SCAN": {"form": "The guest is on a site of Al, 0.06 Å from its centre. Empty site: Al (3.0 Å from the guest).", "guest's nearest atoms' distances, Å": {"Ti": [2.81, 2.81, 2.86, 2.86, 2.88, 2.88], "Al": [3.07, 3.08, 3.14, 3.17, 3.18]}, "guest's Bader charge, e": -1.44, "guest's Bader volume, Å³": 27.9, "guest's moment, μB": 0.0, "relaxation volume, Å³": -2.9, "atoms around the guest (x y z from it, Å)": "Ti 1.48 -0.84 -2.23; Ti 1.48 -0.84 2.23; Ti -0.07 1.77 -2.25; Ti -0.07 1.77 2.25; Ti -1.59 -0.88 -2.23; Ti -1.59 -0.88 2.24; Al 3.07 0.05 0.00; Al 1.51 2.68 0.00; Al -1.64 2.68 0.00; Al -3.17 0.03 0.00; Al -1.63 -2.73 0.00"}, "the highest saddle, in r²SCAN": {"on a hop in which": "an atom of Al moves 3.09 Å", "that atom's nearest atoms' distances, Å": {"Al": [2.6, 2.93], "Ti": [2.67, 2.68, 3.0, 3.0, 3.09, 3.1]}, "guest's nearest atoms' distances, Å": {"Ti": [2.85, 2.85, 2.85, 2.85, 2.86, 2.86], "Al": [3.1, 3.1, 3.12, 3.16, 3.17]}, "guest's Bader charge, e": -1.39, "guest's Bader volume, Å³": 26.8, "guest's moment, μB": 0.0, "relaxation volume, Å³": -0.8, "atoms around the guest (x y z from it, Å)": "Ti 1.52 -0.89 2.24; Ti 1.52 -0.89 -2.24; Ti 0.00 1.76 2.25; Ti 0.00 1.76 -2.25; Ti -1.57 -0.88 2.22; Ti -1.57 -0.88 -2.22; Al 3.10 0.03 0.00; Al 1.59 2.66 0.00; Al -1.56 2.70 0.00; Al 1.57 -2.74 0.00; Al -3.16 0.28 0.00"}, "path": {"about": "Energies here are r²SCAN's with the quicker settings, over form A, which is the lowest with the final ones. These hops can be repeated without end, and each round advances the guest by 2.65 Å along [1 -1 0] on average.", "forms": {"A": {"energy, eV": 0.0, "form": "The guest is on a site of Al, 0.06 Å from its centre. Empty site: Al (3.0 Å from the guest)."}, "B": {"energy, eV": 0.17, "form": "The guest is on a site of Al, 0.01 Å from its centre. Empty site: Al (5.3 Å from the guest)."}, "C": {"energy, eV": 0.17, "form": "The guest is on a site of Al, 0.01 Å from its centre. Empty site: Al (5.3 Å from the guest)."}}, "hops": [{"from": "A", "to": "B", "in which": "an atom of Al moves 3.04 Å", "top, eV": 0.85}, {"from": "B", "to": "A", "in which": "an atom of Al moves 3.04 Å", "top, eV": 0.85}, {"from": "A", "to": "C", "in which": "an atom of Al moves 3.09 Å", "top, eV": 0.9}, {"from": "C", "to": "A", "in which": "an atom of Al moves 3.09 Å", "top, eV": 0.9}, {"from": "A", "to": "A", "in which": "the guest moves 3.01 Å", "top, eV": 0.63}]}, "run_times": ["r²SCAN relaxation of the perfect supercell, in our DFT code (128 atoms): 74 s on 16 vCPUs (AMD EPYC).", "r²SCAN single points at the full cutoff, on the fine mesh with a search for lower electronic states, and on the coarse mesh, in our DFT code, 2 runs (127 to 128 atoms): 352 to 357 s each on 32 vCPUs (AMD EPYC).", "single points in PBEsol, RPBE, optB86b-vdW, in our DFT code, 2 runs (127 to 128 atoms): 167 to 175 s each on 8 vCPUs (AMD EPYC).", "relaxations of a reference crystal or molecule in each functional, in our DFT code, 10 runs (1 to 8 atoms): 4 to 49 s each on 8 vCPUs (AMD EPYC, Intel Xeon).", "a search for forms and paths with the learned potential PET-OMat-S 1.0, which only proposes structures (127 atoms): 537 s on 8 vCPUs (AMD EPYC).", "a stretch of the search for the lowest path, which is many r²SCAN relaxations and elastic bands, in our DFT code (127 atoms): 69 s on one H100.", "r²SCAN single points at the full cutoff, on the fine mesh with a search for lower electronic states, and on the coarse mesh, in our DFT code, 6 runs (127 to 128 atoms): 33 to 107 s each on one H100.", "single points in PBEsol, RPBE, optB86b-vdW, in our DFT code, 2 runs (127 to 128 atoms): 17 to 29 s each on one H100.", "a search for single sites' forms with the learned potential PET-OMat-S 1.0, which only proposes structures, 2 runs (127 to 128 atoms): 96 to 171 s each on 4 vCPUs (AMD EPYC, Intel Xeon).", "r²SCAN relaxations of one site, in our DFT code, 2 runs (127 to 128 atoms): 98 to 115 s each on 8 vCPUs (AMD EPYC, AMD EPYC 9755)."]}